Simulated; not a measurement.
{"formula": "Hf3Ir3GaGe2", "space_group": "P-62m", "property": "optical response and colour of a metal", "method": {"name": "r²SCAN", "program": "dft", "known_error": "In our tests on 21 metals, its reflectance near 633 nm missed the measured one by 4 percentage points in the median, but by 19 to 28 in copper, TiN and AuAl₂, and in an earlier test by 38 in VN."}, "notes": ["The spectrum is that of independent particles, without local fields or spin–orbit coupling. The free electrons' damping isn't calculated, but taken as 0.1 eV. The transitions between bands are smeared by 0.1 eV, and their lifetimes, which would smooth peaks and dips, are left out.", "A reflectance is a flat surface's at normal incidence, and the colour is that of its mirror reflection in daylight. They and ε are means over polarisations. The film is free-standing and has that mean ε, and the sunlight is AM1.5G. The sphere is far smaller than the wavelength, and a value for a range is a mean over photon energy.", "The lowest plasmon is taken as the first energy at which ε₁ rises through zero with an ε₂ under 2, or under 5 if that zero is sharp. The strongest peak of energy loss can lie far higher. Over 8 eV ε₁ often grazes zero, so the plasmon can be many eV wide, and another zero could have counted. Its energy hasn't been tested against measurement."], "structure": {"cell": {"a": 6.522, "c": 3.997}, "sites": [["Hf", "3f", 0.4306, 0, 0], ["Ir", "3g", 0.7536, 0, 0.5], ["Ga", "1a", 0, 0, 0], ["Ge", "2d", "1/3", "2/3", 0.5]], "relaxed_in": "r²SCAN", "starting_structure": "a calculated one, made by putting other elements into a structure from the Materials Project or the Crystallography Open Database and relaxing it with the learned potential PET-OMat"}, "values": {"unscreened_plasma_energy_of_free_electrons_eV": 3.45, "least_unscreened_plasma_energy_over_polarisations_eV": 2.09, "polarisation_of_plasmon_and_onset": "along c", "lowest_plasmon_eV": 21.43, "interband_onset_eV": null, "reflectance_percent": {"450 nm": 47, "550 nm": 47, "633 nm": 51, "650 nm": 52}, "permittivity_at_633_nm": {"ε1": 8.4, "ε2": 20}, "interband_ε2": {"0.5 eV": 9.2, "0.75 eV": 25, "1 eV": 16, "1.25 eV": 14, "1.5 eV": 19, "2 eV": 20, "3 eV": 18, "5 eV": 11}, "colour_CIELAB": {"L*": 75, "a*": 3, "b*": 1, "C*": 3}, "sunlight_absorbed_by_an_opaque_piece_percent": 50, "daylight_through_a_10_nm_film_percent": 24, "width_of_hyperbolic_range_eV": 0.16, "absorption_of_a_small_sphere_in_water_um2_per_um3": {"400 to 700 nm": 11, "700 to 1350 nm": 4.2}, "mean_interband_ε2_from_800_to_2500_nm": 18}, "ground_state": {"method": "r²SCAN", "program": "dft", "energy_above_hull_meV_per_atom": 0, "magnetic_order": "none"}, "notes_on_the_results": {"notes": ["The free electrons' plasma energy is 3.45 eV (2.1 across c and 5.2 along c). The plasmon is given for light polarised along c, where the crystal conducts best. That polarisation's ε₁ first rises through zero at 1.24 eV, but with an ε₂ of 10 that is too damped to count as a plasmon. The lowest zero that is sharp, or has little loss, is the plasmon at 21.43 eV.", "Up to 8 eV, the mean ε₂ of the transitions between bands has local peaks of 25 at 0.8 eV, 24 at 1.8 eV and 11 at 5.9 eV. For light polarised along c, the ε₂ of the transitions between bands is already over 1 at 0.3 eV, the lowest energy that is looked at, so no onset is given. A clear window, in which it stays under 1 just above the plasmon, is looked for only where the plasmon lies under 5 eV.", "At 633 nm, by axis, ε is 13 + 21i across c and −0.58 + 20i along c. Depending on the polarisation, it reflects 49% across c and 54% along c, a contrast of 5 points.", "Between 0.5 and 5 eV, a small sphere of it in water absorbs with its most prominent peak at 1.21 eV, where its cross-section for each volume is 5.5 μm² per μm³ and ε is −2.0 + 10i for the polarisation that absorbs most. By 5 eV that cross-section has risen further, to 44. The sphere's plasmon needs ε₁ near −3.5 and a small ε₂.", "From 0.42 eV to 0.58 eV the crystal is hyperbolic: ε₁ is negative for one polarisation and positive for another, and in both larger in size than ε₂. The loss matters least at 0.51 eV, where ε is 23 + 13i across c and −57 + 30i along c. Its lower end is set by the positive ε₁, and just beyond it ε is 9.6 + 11i across c. Its upper end is set by the negative ε₁, and just beyond it ε is −32 + 33i along c."]}, "run_times": {"this_property": ["r²SCAN single point with independent-particle optics (9 atoms, 539 k-points, 161 bands, k·p interpolation between the k-points): 1.9 min on 4 vCPUs (AMD EPYC)."]}}